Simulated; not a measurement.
{"formula": "Rb2MoF7", "space_group": "Pmn2_1", "property": "magnetic ground state among collinear orders", "method": {"name": "r²SCAN+U (U = 2.7 eV on Mo)", "program": "dft", "known_error": "On oxides and halides with a U in our tests, it told rightly whether a magnet has a net moment or is an antiferromagnet in 158 of 184, missed measured ordered moments by 0.3 μB on average, and gave an order to 10 of 11 that really have none. Its competing phases and elements may have used any of our builds. Put on one zero, their energies agreed within 0.13 meV per atom in nine of ten, but about one magnetic run in fifty ended in another state."}, "notes": ["The moments are spins alone, and a site's is that within a sphere whose radius is about 0.4 of its atom's shortest bond. That holds only a third to three quarters of a 4d or 5d ion's spin.", "This is the lowest state found from eight collinear starts.", "The gap in r²SCAN+U may be too narrow, but a U on Mo or W can also open a gap in a crystal that is really a metal.", "A U can give moments to a compound with one d electron that really has none, as it does the metal SrVO₃, and VO₂, whose ions really pair.", "With a U, an order of the d orbitals can distort a crystal far more than it really does."], "caution": "Some of these results are doubtful; see the notes after them.", "values": {"magnetic_order": "ferromagnetic", "kind_of_order_is_decided_in_this_method": false, "net_moment_μB_per_formula_unit": 1.0, "magnetisation_T": 0.064, "site_moments_μB": {"Mo": 0.57}}, "structure": {"cell": {"a": 5.988, "b": 10.333, "c": 5.872}, "sites": [["Rb", "2a", 0, 0.0067, 0], ["Rb", "2a", 0, 0.3565, 0.496], ["Mo", "2a", 0, 0.7594, 0.494], ["F", "2a", 0, 0.9502, 0.5013], ["F", "4b", 0.1931, 0.6093, 0.4904], ["F", "4b", 0.2088, 0.8006, 0.7386], ["F", "4b", 0.218, 0.8019, 0.2597]], "relaxed_in": "r²SCAN+U (U = 2.7 eV on Mo)", "starting_structure": "a guess, made by putting other elements into another crystal's structure, and relaxing or resizing it with learned potentials"}, "ground_state": {"method": "r²SCAN+U", "program": "dft", "energy_above_hull_meV_per_atom": 0}, "notes_on_the_results": {"notes": ["The lowest orders that were compared lie within 1 meV per magnetic atom of each other, so in this method the crystal would order only below about 10 K, if at all, unless other pairs of spins couple more strongly.", "The crystal's structure is within 0.1 Å of space group Pmmn.", "The crystal's relaxation began in space group Pmmn with 20 atoms in the primitive cell, and didn't keep that symmetry.", "The magnetic order is undecided, since the lowest states are too close to rank with confidence. One of them has opposed spins and no net moment, and the values are for another.", "The electrons with a U may settle in several states, and this is the lowest that a search found in this cell. The orbitals with a U have less symmetry than the starting structure, and the atoms were free to follow."]}}